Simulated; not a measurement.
{"formula": "K3Ta2AsS11", "space_group": "Cc", "property": "the gap in a hybrid made for molecules, with unscreened exchange at long range", "method": {"name": "a long-range corrected hybrid, starting from the crystal as relaxed in r²SCAN", "program": "dft", "settings": {"hybrid": "CAM-B3LYP"}, "run_in": "CAM-B3LYP", "as_run": ["The DFT code calculated the crystal as relaxed in r²SCAN, with no atom moved, in CAM-B3LYP, which has 19% exact exchange at short range and 65% at long range, with parameters fitted to molecules."], "in_general": "CAM-B3LYP (Yanai et al., 2004) and LC-ωPBE (Vydrov and Scuseria, 2006) lack a crystal's screening. Spin–orbit coupling and zero-point motion are left out. Allowing for those, in our tests CAM-B3LYP's gaps were 1 to 3 eV too wide in semiconductors and main-group oxides, and LC-ωPBE's 4 to 5, reaching 5 and 7 with partly filled d shells. CAM-B3LYP was within about 1 eV in alkali halides and alkaline-earth fluorides. The DFT code gives the levels and the moments. Our own scripts find the band edges, taking levels between the k-mesh's points from a like hybrid of shorter range."}, "notes": ["The DFT code calculated the crystal as relaxed in r²SCAN, with no atom moved, in CAM-B3LYP, which has 19% exact exchange at short range and 65% at long range, with parameters fitted to molecules."], "structure": {"cell": {"a": 14.444, "b": 12.679, "c": 9.607, "beta": 99.81}, "sites": [["K", "4a", 0, 0.0661, 0], ["K", "4a", 0.1236, 0.413, 0.7592], ["K", "4a", 0.2455, 0.0709, 0.6598], ["Ta", "4a", 0.1998, 0.23, 0.2801], ["Ta", "4a", 0.3892, 0.2914, 0.098], ["As", "4a", 0.4626, 0.1496, 0.8344], ["S", "4a", 0.0368, 0.1667, 0.6865], ["S", "4a", 0.0974, 0.3024, 0.0721], ["S", "4a", 0.1176, 0.3488, 0.4263], ["S", "4a", 0.1327, 0.0803, 0.3324], ["S", "4a", 0.2048, 0.2047, 0.0263], ["S", "4a", 0.3028, 0.4562, 0.0386], ["S", "4a", 0.3077, 0.4066, 0.2444], ["S", "4a", 0.3315, 0.2506, 0.4795], ["S", "4a", 0.3668, 0.1666, 0.3103], ["S", "4a", 0.4001, 0.3104, 0.844], ["S", "4a", 0.4066, 0.0993, 0.0324]], "relaxed_in": "r²SCAN", "starting_structure": "a measured one from the Crystallography Open Database"}, "values": {"band_gap_by_CAM-B3LYP_in_eV": 5.6}, "notes_on_the_results": {"notes": ["Band gap (CAM-B3LYP): 5.60 eV, indirect, from the zone-boundary point k = (1, 0, 0) to a point near k = (0.2, 0.8, −0.37). At their nearest, the two edges' k-points lie 0.26 Å⁻¹ apart. The least direct gap is 5.68 eV, at a point near k = (0.2, 0.8, −0.37). r²SCAN's own gap is 2.13 eV, from the zone-boundary point k = (1, 0, 0) to a point near k = (0.86, 0, −0.58), and its least direct gap is 2.21 eV. Here k is in the reciprocal axes of the conventional cell."]}, "run_times": {"this_calculation": ["CAM-B3LYP single point (34 atoms, 12 k-points): 2.2 min on 32 vCPUs (AMD EPYC).", "The DFT code, double-range-separated hybrid single point with band energies (34 atoms, 12 k-points, bands at 6 k-points): 4.9 min on 32 vCPUs (AMD EPYC).", "Together these used 3.8 vCPU-hours."]}}